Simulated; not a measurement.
{"material": "4 layers of H-MoTe₂, stacked as AbA BaB AcA CaC", "series": ["4 layers of H-MoTe₂: the stacking changes"], "method": "Plane-wave PAW DFT in VASP, with static nuclei and a dipole correction, for a free-standing stack. It's relaxed in r²SCAN+rVV10 at 380 eV and 12×12 k-points, and again in each of rev-vdW-DF2, optB86b-vdW and LDA, on that method's own lattice. The lattice is the lone layer's. HSE06-D3(BJ) gives single points on the r²SCAN+rVV10 structures, at 350 eV and 6×6 k-points. Levels are generalised Kohn–Sham ones, on the mesh and the lines of symmetry, or for HSE06 on its mesh and at the main method's edges and valleys. Spin–orbit coupling is left out unless it's named, and starts with spin were tried in r²SCAN+rVV10. Each layer's type of structure is assumed, and it may never have been made in that form. The stacking is chosen, and keeps its threefold symmetry. It needn't be the lowest. The FFT grids are set by hand, so that compared runs share them, and VASP warns wherever one is under its accurate size.", "definitions": "A stacking's letters are its planes' sites from the bottom, with capitals for the anions and a space between layers. Two layers are parallel if the sites run the same way from the first plane of each to its second. The binding energy is against the layers alone on the same lattice, per area of one interface, and a spacing is between the facing planes of atoms. The potential's step is the electrostatic potential in the vacuum above less that below, and so is positive where the dipole points up. An electron's vacuum level is that much higher below than above. The polarisation is the dipole per area, which is ε₀ times the step. The moved electrons are those that cross the middle of a gap as the layers are put together.", "known_errors": ["Against measurements, r²SCAN+rVV10's mean absolute error, as a share of their mean, is 16% for the steps of BN's and four dichalcogenides' parallel stacks of 2 to 6 layers (chiefly Wang et al., arXiv:2108.07659, and Cao et al., arXiv:2407.20303; 14 values, mostly too low; 18% in changes between like cases, with 13 of 16 the right way; mark met); 0.3% for hexagonal layers' lattice constants, against their bulk crystals' (11 values, mostly too high; 2.2% in changes between like cases, with 53 of 53 the right way; mark met); 1.6% for the distances between layers' middles, against their bulk crystals' (13 values, mostly too high; 3.4% in changes between like cases, with 67 of 67 the right way; mark met). The marks are our own, and were set beforehand.", "r²SCAN+rVV10's steps are 10% off measured ones in bilayers and 20% in thicker stacks, for BN and dichalcogenides. It puts MoS₂'s above those of WS₂, MoSe₂ and WSe₂, where the one study of all four puts it lowest.", "The LDA has no long-range dispersion. Its binding energies in an early sample of bilayers differ from r²SCAN+rVV10's by 34% (144 cases, mostly below, and 50% at worst).", "Band edges and gaps weren't checked against measurements. These methods' gaps, HSE06's included, are usually under a free layer's quasiparticle gap."], "layers": [{"layer": "H-MoTe₂", "structure": "trigonal prismatic (H)", "r²SCAN+rVV10": {"own_lattice_constant_A": 3.536, "strain_percent": 0.0, "size_of_its_own_step_V": 0.0}}], "each_layer_against_the_one_below": ["antiparallel", "parallel", "antiparallel"], "lattice_constant_A": {"r²SCAN+rVV10": 3.536, "LDA": 3.465}, "spacings_from_the_bottom_A": {"r²SCAN+rVV10": [3.529, 3.567, 3.528], "LDA": [3.283, 3.344, 3.282]}, "potential's_step_mV": {"r²SCAN+rVV10": -52.4, "LDA": -69.2, "HSE06-D3(BJ)": -52.4}, "methods_agree_on_its_sign": "yes", "polarisation_pC_per_m": {"r²SCAN+rVV10": -0.464, "LDA": -0.613, "HSE06-D3(BJ)": -0.464}, "rise_of_the_mean_potential_at_the_atoms_from_each_layer_to_the_next_mV": {"r²SCAN+rVV10": [5.4, -50.0, -7.8], "LDA": [10.5, -64.0, -15.5], "HSE06": [7.3, -50.4, -9.1]}, "electrons_moved_up_across_each_gap_1e12_per_cm2": {"r²SCAN+rVV10": [-0.09, 1.59, 0.11]}, "gap_eV": {"r²SCAN+rVV10": 0.994, "LDA": 0.737, "HSE06": 1.326}, "valence_and_conduction_edges_against_the_vacuum_above_eV": {"r²SCAN+rVV10": [-5.012, -4.019], "LDA": [-5.002, -4.265], "HSE06": [-5.166, -3.84]}, "their_places": {"r²SCAN+rVV10": ["Γ, with 4%, 26%, 51% and 19% on the layers from the bottom", "0.60 of the way from Γ to K, with 23%, 43%, 25% and 9% on the layers from the bottom"], "HSE06": ["Γ, with 5%, 27%, 50% and 19% on the layers from the bottom", "0.60 of the way from Γ to K, with 23%, 42%, 25% and 10% on the layers from the bottom"]}, "r²SCAN+rVV10_structure": {"cell_A": [[3.0624, -1.7681, 0.0], [3.0624, 1.7681, 0.0], [0.0, 0.0, 38.0]], "fractional_positions": {"Te": "0.0000 0.0000 0.1709; 0.0000 0.0000 0.2655; 0.3333 0.3333 0.3584; 0.3333 0.3333 0.4531; 0.0000 0.0000 0.5469; 0.0000 0.0000 0.6416; 0.6667 0.6667 0.7345; 0.6667 0.6667 0.8291", "Mo": "0.3333 0.3333 0.2181; 0.0000 0.0000 0.4057; 0.6667 0.6667 0.5942; 0.0000 0.0000 0.7818"}}, "run_times": ["r²SCAN+rVV10 relaxation in VASP, 3 runs (3 atoms): 44 to 109 s each on 8 vCPUs (AMD EPYC, Intel Xeon).", "r²SCAN+rVV10 relaxation in VASP (12 atoms): 577 s on 16 vCPUs (AMD EPYC).", "r²SCAN+rVV10 single point and bands in VASP (12 atoms): 279 s on 32 vCPUs (AMD EPYC).", "rev-vdW-DF2 relaxation in VASP, 3 runs (3 to 12 atoms): 63 to 298 s each on 8 vCPUs (AMD EPYC).", "rev-vdW-DF2 single point and bands in VASP (12 atoms): 157 s on 16 vCPUs (AMD EPYC).", "rev-vdW-DF2 single point and bands with spin–orbit coupling in VASP (12 atoms): 609 s on 32 vCPUs (AMD EPYC).", "optB86b-vdW relaxation in VASP, 3 runs (3 to 12 atoms): 58 to 431 s each on 8 vCPUs (AMD EPYC).", "optB86b-vdW single point and bands in VASP (12 atoms): 170 s on 16 vCPUs (Intel Xeon).", "LDA relaxation in VASP, 3 runs (3 to 12 atoms): 35 to 482 s each on 8 vCPUs (AMD EPYC).", "LDA single point and bands in VASP (12 atoms): 116 s on 16 vCPUs (AMD EPYC).", "r²SCAN+rVV10 single points with spin in VASP (12 atoms): 900 s on 16 vCPUs (AMD EPYC).", "r²SCAN+rVV10 single points of the layers, together and alone, in VASP (12 atoms): 388 s on 16 vCPUs (Intel Xeon).", "HSE06-D3(BJ) single point in VASP (12 atoms): 956 s on 32 vCPUs (Intel Xeon)."]}